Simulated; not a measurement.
{"formula": "Sr4Ca4Mn7TiO24", "space_group": "Cm", "property": "orbital make-up of the electronic states", "method": {"name": "r²SCAN+U (U = 1.7 eV on Mn and 1.4 eV on Ti), with Löwdin's projections of the states", "program": "our DFT code", "known_error": "In our tests on eleven compounds of Cr to Ni, VASP's U, which acts on other orbitals than our DFT code's, gave the d states 1 to 9 points more of the valence edge, in one made the lowest empty state another band's, and moved the d states' centre up by up to 0.4 eV and the anion's p down by up to 0.6 in the five where those were compared, while another choice of orbitals often changes a share by 10 to 60% of itself."}, "notes": ["Our DFT code projects the states on free atoms' orbitals, made orthogonal by Löwdin's method, and our own script averages over energy, so counts and shares are approximate.", "A shell's centre is the mean energy of the middle 80% of its filled states, over all its element's atoms, and its marks are the means around their 10% and 90% points. Its count includes its share of the bonds, so a formally empty shell has one too.", "What a shell has below the lowest energy that is counted, as in the 2s bands of N, O and F, is left out, so its count can be short.", "Energies are from the valence-band top, and states are counted down to −12 eV. A shell may have gaps between its marks, so its centre is a mean and needn't be a level. Weight in a distant band can pull a mark far out, and the centre too.", "The U lowers the filled states of the shell that it acts on and raises the empty ones, so these figures depend on its size.", "The shares of the highest filled and the lowest empty state are means over any states that are degenerate with them. Those within 0.3 eV can differ, since a flatter band nearby can outweigh that state.", "The rest of the states lies in shells that aren't named, such as most elements' outer s, or in no orbital, as between the atoms. Most metals' empty p shells aren't projected on, so their neighbours' counts and shares take in part of that weight.", "The empty d shells of Sr and Ca are projected on for the shares, and not for the counts.", "The d shells of Sr and Ca are wide enough to take in part of the neighbours' states, so their weight in the filled states can be too high.", "The remaining notes are on the crystal's structure and ground state.", "In our tests on oxides, the gap in r²SCAN with a U missed measured ones by 0.5 eV on average, and was about as often too wide as too narrow.", "r²SCAN+U can choose the wrong magnetic order, or give one to a crystal that really has none."], "caution": "The crystal's structure or ground state is in some doubt; see the notes after the results.", "values": {"filled_shells": {"Mn 3d": {"electrons_per_atom": 4.8, "centre_eV": -4.2, "lower_mark_eV": -5.5, "upper_mark_eV": -1.2}, "Ti 3d": {"electrons_per_atom": 2.0, "centre_eV": -3.53, "lower_mark_eV": -5.1, "upper_mark_eV": -1.6}, "O 2p": {"electrons_per_atom": 5.1, "centre_eV": -2.44, "lower_mark_eV": -5.2, "upper_mark_eV": -0.5}}, "shares_within_0.3_eV_of_the_valence_band_top_percent": {"O 2p": 95, "Mn 3d": 1, "Sr 4d": 1, "Ca 3d": 1, "the rest": 1}, "shares_within_0.3_eV_of_the_conduction_band_bottom_percent": {"Mn 3d": 76, "O 2p": 15, "the rest": 9}, "shares_of_the_highest_filled_state_percent": {"O 2p": 97, "Ca 3d": 1, "Sr 4d": 1, "the rest": 1}, "shares_of_the_lowest_empty_state_percent": {"Mn 3d": 81, "O 2p": 9, "the rest": 9}, "other_spins_edge_below_the_valence_band_top_eV": 0.05, "other_spins_edge_above_the_conduction_band_bottom_eV": 0.0, "top_and_bottom_have_opposite_spins": false}, "structure": {"cell": {"a": 10.749, "b": 10.666, "c": 7.522, "beta": 90.02}, "sites": [["Sr", "2a", 0, 0, 0], ["Sr", "2a", 0.5016, 0, 0.4972], ["Sr", "4b", 0.2523, 0.2518, 0], ["Ca", "2a", 0.0018, 0, 0.4973], ["Ca", "2a", 0.4974, 0, 0.9998], ["Ca", "4b", 0.249, 0.2534, 0.4977], ["Mn", "2a", 0.2514, 0, 0.2506], ["Mn", "2a", 0.7512, 0, 0.251], ["Mn", "2a", 0.7513, 0, 0.7467], ["Mn", "4b", 0.0008, 0.25, 0.2509], ["Mn", "4b", 0.5008, 0.25, 0.7466], ["Ti", "2a", 0.2512, 0, 0.7459], ["O", "2a", 0.2734, 0, 0.4945], ["O", "2a", 0.2294, 0, 0.0032], ["O", "2a", 0.7205, 0, -0.0009], ["O", "2a", 0.781, 0, 0.4987], ["O", "4b", 0.0238, 0.2513, -0.0005], ["O", "4b", 0.1265, 0.1253, 0.2842], ["O", "4b", 0.1242, 0.1271, 0.7182], ["O", "4b", 0.1298, 0.372, 0.7173], ["O", "4b", 0.13, 0.3719, 0.2798], ["O", "4b", 0.38, 0.1222, 0.2208], ["O", "4b", 0.3765, 0.3754, 0.7718], ["O", "4b", 0.3767, 0.3754, 0.2267], ["O", "4b", 0.3812, 0.1245, 0.7728], ["O", "4b", 0.4692, 0.251, 0.4983]], "relaxed_in": "r²SCAN+U (U = 1.7 eV on Mn and 1.4 eV on Ti)", "starting_structure": "a calculated one from the Alexandria database"}, "ground_state": {"method": "r²SCAN+U", "program": "our DFT code", "energy_above_hull_meV_per_atom": 38, "magnetic_order": "ferrimagnetic", "kind_of_order_is_decided_in_this_method": false}, "notes_on_the_results": {"notes": ["The remaining notes are on the crystal's structure and ground state.", "The crystal's relaxation moved far from the starting structure.", "The magnetic order is undecided, since the lowest states are too close to rank with confidence.", "In rougher runs, whose k-points may differ, another magnetic order lies only 1.3 meV per Mn above the one that is given, and has a gap in r²SCAN+U that is about 0.3 eV narrower."]}, "run_times": {"this_property": ["Our DFT code, r²SCAN+U single point with density of states, 2 runs (40 atoms, 4×4×4 k-mesh, 8×8×8 k-mesh for the density of states, spin-polarised): 11 to 19 min each on 16 vCPUs.", "Of these, the runs added for the analysis of the shells (methods run: r²SCAN+U) used 2.8 vCPU-hours.", "Of these, the runs added for the analysis of the band edges (methods run: r²SCAN+U) used 5.0 vCPU-hours.", "A calculation may also rest on runs that weren't added for it."]}}